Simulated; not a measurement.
{"formula": "SrHfO3", "space_group": "R-3c", "property": "Seebeck coefficient against doping and temperature", "of": {"carriers": "electrons"}, "method": {"name": "Boltzmann equation at a constant relaxation time, on r²SCAN's bands with spin–orbit coupling", "program": "The DFT code and BoltzTraP2 26.3.1", "known_error": "In our only tests with gaps over 1 eV in r²SCAN, on three oxides and TiCoSb, whose gaps reach 2.2 eV, it fell short of all 14 measured coefficients, typically by a third."}, "notes": ["BoltzTraP2 interpolated the bands from 135 k-points that symmetry leaves distinct, and misses further points near the edges by about 1 meV.", "Each mass is that of one parabolic band with as many electrons and the same conductivity or Seebeck coefficient.", "The values without an axis are for grains of all orientations side by side.", "While one sign of carrier conducts, the coefficient depends on how the relaxation time changes with energy, and not on its length. The second set of values has scattering in proportion to the density of states, which in doped crystals missed measurements by more, nearly always falling short, and sometimes had the wrong sign.", "Doping only moves the Fermi level in the static crystal's bands, which is crude at 10²¹ per cm³. Phonon drag and polarons are left out, and whether the crystal can be so doped or so heated isn't calculated.", "The remaining notes are on the crystal's structure and ground state.", "The gap in r²SCAN is typically 20 to 30% too narrow, by our tests."], "structure": {"cell": {"a": 5.8, "c": 14.106}, "sites": [["Sr", "6a", 0, 0, 0.25], ["Hf", "6b", 0, 0, 0], ["O", "18e", 0.4371, 0, 0.25]], "relaxed_in": "r²SCAN", "starting_structure": "a calculated one from the Open Quantum Materials Database"}, "values": {"net_doping_per_cm3": [1e+18, 1e+19, 1e+20, 1e+21], "seebeck_coefficient_microvolt_per_K": {"300 K": [-470, -280, -134, -48], "600 K": [-601, -405, -224, -94], "900 K": [-676, -479, -288, -133]}, "seebeck_coefficient_with_scattering_by_density_of_states_microvolt_per_K": {"300 K": [-383, -195, -68, -19], "600 K": [-502, -308, -140, -42], "900 K": [-577, -380, -197, -68]}, "seebeck_coefficient_by_axis_microvolt_per_K": {"a": {"300 K": [-468, -279, -133, -48], "600 K": [-600, -404, -223, -94], "900 K": [-676, -478, -288, -134]}, "c": {"300 K": [-472, -282, -135, -47], "600 K": [-604, -407, -226, -93], "900 K": [-677, -480, -289, -132]}}, "conductivity_over_relaxation_time_1e18_per_ohm_m_s": {"300 K": [0.039, 0.39, 3.7, 35], "600 K": [0.037, 0.37, 3.6, 35], "900 K": [0.036, 0.36, 3.6, 35]}, "conductivity_over_relaxation_time_by_axis_1e18_per_ohm_m_s": {"a": {"300 K": [0.039, 0.38, 3.6, 34], "600 K": [0.036, 0.36, 3.6, 34], "900 K": [0.035, 0.35, 3.5, 34]}, "c": {"300 K": [0.04, 0.39, 3.8, 38], "600 K": [0.038, 0.38, 3.8, 37], "900 K": [0.038, 0.38, 3.7, 36]}}, "fermi_level_above_the_conduction_band_bottom_eV": {"300 K": [-0.07, -0.01, 0.09, 0.3], "600 K": [-0.21, -0.09, 0.05, 0.29], "900 K": [-0.38, -0.2, -0.01, 0.27]}, "conductivity_mass_in_electron_masses": {"300 K": [0.72, 0.73, 0.76, 0.79], "600 K": [0.76, 0.76, 0.77, 0.8], "900 K": [0.78, 0.78, 0.79, 0.81]}, "seebeck_mass_in_electron_masses": {"300 K": [0.83, 0.87, 1.1, 1.6], "600 K": [1.2, 1.2, 1.3, 1.7], "900 K": [1.4, 1.4, 1.4, 1.7]}, "highest_power_factor_over_relaxation_time_1e10_W_per_m_K2_s": {"300 K": 8.1, "600 K": 31, "900 K": 62}, "doping_at_that_power_factor_per_cm3": {"300 K": 1e+21, "600 K": 1e+21, "900 K": 1e+21}, "seebeck_coefficient_at_that_power_factor_microvolt_per_K": {"300 K": -48, "600 K": -94, "900 K": -133}, "with_a_coefficient_of_at_least_100_microvolt_per_K": {"highest_power_factor_over_relaxation_time_1e10_W_per_m_K2_s": {"300 K": 7.4, "600 K": 30}, "doping_at_that_power_factor_per_cm3": {"300 K": 2e+20, "600 K": 8e+20}, "seebeck_coefficient_at_that_power_factor_microvolt_per_K": {"300 K": -101, "600 K": -101}}, "gap_of_these_bands_eV": 4.62}, "ground_state": {"method": "r²SCAN", "program": "dft", "energy_above_hull_meV_per_atom": 0, "magnetic_order": "none"}, "notes_on_the_results": {"notes": ["The bands have a gap of 4.62 eV, against a gap of 4.72 eV without spin–orbit coupling.", "Within 0.3 eV of their bottom, the conduction bands have minima at Γ (one valley) and at Γ (one valley, 0.07 eV higher).", "The highest power factor is sought among the dopings of 10¹⁷ to 10²¹ per cm³ that give the coefficient the carriers' own sign, and leave the Fermi level within 0.5 eV of the gap. At 300, 600 and 900 K it is still rising at one of those limits. At 300 and 600 K its coefficient is under 100 μV/K in size, so the carriers' own conduction of heat would leave a poor thermoelectric."]}, "run_times": {"this_property": ["r²SCAN+SOC single point with band energies, 2 runs (10 atoms, 4×4×4 k-mesh): 11 s (bands at 44 k-points) and 21 s (bands at 124 k-points) on 16 vCPUs (AMD EPYC).", "r²SCAN+SOC single point with band energies (10 atoms, 4×4×4 k-mesh, bands at 3 k-points): 12 s on 4 vCPUs (AMD EPYC).", "BoltzTraP2, band interpolation and Boltzmann transport (10 atoms, 12 bands, 135 irreducible k-points): 6 s on 4 vCPUs (Intel Xeon).", "BoltzTraP2, band interpolation and search for valleys (10 atoms, 12 bands, 135 irreducible k-points): 3 s on 4 vCPUs (Intel Xeon).", "Together these used 9.9 vCPU-minutes."]}}